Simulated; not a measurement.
{"formula": "ZrIr", "space_group": "Cmcm", "property": "plasma frequency and Fermi velocity", "method": {"name": "r²SCAN", "program": "The DFT code and BoltzTraP2 26.3.1", "known_error": "In our tests on 28 metals, its plasma frequencies missed the measured ones by 13% in the median and were mostly too high, most of all in the magnets Fe and FeSn, at 1.7 and 2.6 times the measured."}, "notes": ["BoltzTraP2 interpolated the bands from 265 irreducible k-points. The sums over the Fermi surface are at 300 K, without spin–orbit coupling. The plasma frequency is Drude's, unscreened. All electrons are taken to have one mean free path λ, which isn't calculated. Correlations that make electrons heavier are left out."], "values": {"plasma_frequency_eV": 4.25, "rms_fermi_velocity_1e5_m_per_s": 6.13, "resistivity_times_mean_free_path_1e-16_ohm_m2": 17.5, "lowest_plasma_frequency_eV": 2.41, "highest_plasma_frequency_eV": 5.79, "resistivity_times_mean_free_path_along_best_axis_1e-16_ohm_m2": 9.85, "resistivity_times_mean_free_path_along_worst_axis_1e-16_ohm_m2": 47.1}, "structure": {"cell": {"a": 3.412, "b": 19.724, "c": 4.35}, "sites": [["Zr", "4c", 0, 0.0611, 0.25], ["Zr", "4c", 0, 0.8049, 0.25], ["Ir", "4c", 0, 0.4436, 0.25], ["Ir", "4c", 0, 0.6679, 0.25]], "relaxed_in": "r²SCAN", "starting_structure": "a calculated one from the Materials Project"}, "ground_state": {"method": "r²SCAN", "program": "dft", "energy_above_hull_meV_per_atom": 0, "magnetic_order": "none"}, "notes_on_the_results": {"notes": ["The plasma frequency is 5.79 eV along a, 3.86 along c and 2.41 along b, with a root mean square of 4.25.", "The resistivity times λ is 9.85 × 10⁻¹⁶ Ω m² along a, 20.4 along c and 47.1 along b, with a harmonic mean of 17.5."]}, "run_times": {"this_property": ["r²SCAN single point with band energies (8 atoms, 384 k-points, bands at 108 k-points): 13 s on 4 vCPUs (AMD EPYC).", "r²SCAN single point with band energies, 2 runs (8 atoms, 384 k-points): 16 s (bands at 265 k-points) and 17 s (bands at 320 k-points) on 16 vCPUs (Intel Xeon).", "BoltzTraP2, band interpolation and Boltzmann transport, 2 runs (8 atoms, 6 bands): 5 s (108 irreducible k-points) and 5 s (265 irreducible k-points) on 4 vCPUs (AMD EPYC).", "Together these used 10 vCPU-minutes."]}}